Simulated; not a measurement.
{"formula": "Ba4MnPu3O12", "space_group": "Fmm2", "property": "band gap", "method": {"name": "HSE06, without phonons or spin–orbit coupling", "program": "dft", "known_error": "We have no test on such magnets, and in our tests on four magnetic dioxides of actinides HSE06 missed the measured gap by 0.3 eV on average."}, "notes": ["Spin–orbit coupling, which is left out, splits a partly filled f shell, and may change this gap markedly.", "The remaining notes are on the crystal's structure and ground state.", "A partly filled 5f shell has several states in r²SCAN, and a calculation can end in one that is up to 0.1 eV per atom above the lowest, with another gap and another ranking of the magnetic orders. An order of the 5f electrons can distort a crystal far more here than it really does: in our tests it strained a cubic one by 3.5%.", "r²SCAN puts the filled 5f levels of plutonium too high and the empty ones too low, so the real gap may be much wider than r²SCAN's, as it was by 1.5 to 2 eV in our tests of three dioxides.", "r²SCAN can choose the wrong magnetic order, or give one to a crystal that really has none."], "caution": "The crystal's structure or ground state is in some doubt; see the notes after the results.", "structure": {"cell": {"a": 8.695, "b": 12.062, "c": 12.119}, "sites": [["Ba", "8b", 0.25, 0.25, 0], ["Ba", "8d", 0.2462, 0, 0.2483], ["Mn", "4a", 0, 0, 1], ["Pu", "4a", 0, 0, 0.5001], ["Pu", "8c", 0, 0.2492, 0.7504], ["O", "8b", 0.25, 0.25, 0.2494], ["O", "8c", 0, 0.1154, 0.1185], ["O", "8c", 0, 0.1174, 0.8851], ["O", "8c", 0, 0.1248, 0.3746], ["O", "8c", 0, 0.1258, 0.6241], ["O", "8d", 0.2362, 0, 0.5005]], "relaxed_in": "r²SCAN", "starting_structure": "a calculated one from the Alexandria database"}, "values": {"band_gap_eV": 2.46, "gap_type": null, "least_direct_gap_eV": null, "band_gap_with_spin_orbit_eV": null}, "ground_state": {"method": "r²SCAN", "program": "dft", "energy_above_hull_meV_per_atom": 75, "band_gap_eV": 0.7, "band_gap_with_spin_orbit_eV": 0.58, "magnetic_order": "antiferromagnetic", "kind_of_order_is_decided_in_this_method": false}, "notes_on_the_results": {"notes": ["Whether the gap is direct is left open, since the calculated cell, of 40 atoms, is nearly 8 copies of a smaller one, whose bands it folds together.", "HSE06 with spin–orbit coupling isn't set up here for magnets. The change that the coupling makes in r²SCAN would leave a gap of 2.34 eV, but what it does to this partly filled shell there needn't hold in HSE06.", "The remaining notes are on the crystal's structure and ground state.", "The crystal's structure is within 0.1 Å of space group I4/mmm.", "The crystal's relaxation began in space group Im-3m with 20 atoms in the primitive cell, and didn't keep that symmetry.", "The ground state's moments on plutonium are the spins alone, without the orbital moments that spin–orbit coupling brings. The real moments on plutonium, and their order, may be quite different, or they may vanish.", "The magnetic order is undecided, since the states that were compared may fill their orbitals differently.", "The ground state's band edges weren't searched for again with spin–orbit coupling, so its gap with that may be too wide."]}, "run_times": {"this_property": ["HSE06 single point with band energies, 2 runs (40 atoms, 16 k-points, bands at 3 k-points, spin-polarised): 13 to 26 min each on 32 vCPUs (Intel Xeon).", "PBEsol+U single point, 2 runs (40 atoms, 4 k-points, spin-polarised): 35 to 62 s each on 4 vCPUs (Intel Xeon).", "PBEsol+U search for the lowest filling of the orbitals (40 atoms, 4 k-points, spin-polarised, light settings): 9.6 min on 4 vCPUs (Intel Xeon).", "Together these used 22 vCPU-hours."]}}